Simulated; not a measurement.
{"formula": "Y5Mg4Ag", "space_group": "P4/mmm", "property": "magnetic moments under pressure", "method": {"name": "r²SCAN, from cells of slightly less and more volume with the shape and atoms relaxed, at 0 K", "program": "dft", "known_error": "In our tests of r²SCAN on three strongly magnetic metals, the net moment's fall with pressure was within 12% of the measured one in two of them, but three times too small in YFe₂, and in 29 crystals whose d ln m/d ln V was 1 or more, another meta-GGA found no magnetic order in half, and typically differed by a factor of two in the rest."}, "caution": "The crystal's structure or ground state is in some doubt; see the notes after the results.", "values": {"log_moment_slope_with_log_volume": 1.11, "hydrostatic_bulk_modulus_GPa": 47.5}, "structure": {"cell": {"a": 3.751, "c": 19.082}, "sites": [["Y", "1a", 0, 0, 0], ["Y", "2g", 0, 0, 0.205], ["Y", "2g", 0, 0, 0.4089], ["Mg", "2h", 0.5, 0.5, 0.1025], ["Mg", "2h", 0.5, 0.5, 0.3048], ["Ag", "1d", 0.5, 0.5, 0.5]], "relaxed_in": "r²SCAN", "starting_structure": "a calculated one from the Alexandria database"}, "ground_state": {"method": "r²SCAN", "program": "dft", "energy_above_hull_meV_per_atom": 4, "magnetic_order": "ferrimagnetic", "kind_of_order_is_decided_in_this_method": false}, "notes_on_the_results": {"notes": ["With 2% less and more volume (steps of 0.02 in ln V), and the shape and atoms relaxed, in the same magnetic order, the pressure changes by +0.98 and −0.92 GPa, which is a bulk modulus of 47.5 GPa. Each 1% of volume changes a by 0.30% and c by 0.41%.", "The integral of the spin density's size, which is 0.10 μB per atom, changes by −2.20% when squeezed and by +2.23% when stretched, so d ln m/d ln V is 1.11. The net moment changes by +0.005 and −0.005 μB per formula unit.", "The remaining notes are on the crystal's structure and ground state.", "The magnetic order is undecided, since the lowest states are too close to rank with confidence. DFT often gives a metal weak moments that the real one lacks, so this one's may not be real."]}, "run_times": {"this_property": ["r²SCAN relaxation in a fixed cell, 5 runs (10 atoms, 507 k-points, spin-polarised): from 27 s (1 step) to 51 s (3 steps) on 16 vCPUs (AMD EPYC), summing to 3.4 min."]}}